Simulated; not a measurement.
{"formula": "CsNaPdSb2", "space_group": "Cmcm", "property": "refractive index and optical absorption", "method": {"name": "r²SCAN+rVV10 by independent particles, moved to HSE06's gap, without excitons, local fields, phonons or spin–orbit coupling", "program": "dft", "known_error": "In our tests on 54 crystals with direct gaps over 1.2 eV, it missed the refractive index measured below the gap by 3% on average, while Abbe numbers were about a quarter too high, and absorption near the edge was often only half the measured."}, "notes": ["If p, d or f levels of Sb form a band edge, spin–orbit coupling mixes them, which can shrink the spread between polarisations.", "The onsets share the error of HSE06's gap. In our tests on nine compounds of Pd, Pt or Ir without moments, none an oxide, fluoride or chloride, HSE06 missed the measured gap by 0.3 eV on average, either way.", "Coordinates of k are in the reciprocal axes of the conventional cell.", "The remaining notes are on the crystal's structure and ground state.", "Without spin–orbit coupling, a narrow gap in r²SCAN+rVV10 of a compound of Sb, Te, Hg or Tl can be too wide as well as too narrow."], "structure": {"cell": {"a": 7.445, "b": 13.508, "c": 6.239}, "sites": [["Cs", "4c", 0, 0.3972, 0.25], ["Na", "4c", 0, 0.8105, 0.25], ["Pd", "4a", 0, 0, 0], ["Sb", "8g", 0.187, 0.1227, 0.25]], "relaxed_in": "r²SCAN+rVV10", "starting_structure": "a calculated one, made by putting other elements into a structure from the Materials Project or the Crystallography Open Database and relaxing it with the learned potential PET-OMat"}, "values": {"refractive_index_at_long_wavelengths": 3.57, "electronic_permittivity": 12.7, "refractive_index_at_589_nm": 2.7, "refractive_index_at_589_nm_by_polarisation": {"along a": 3.2, "along b": 1.83, "along c": 3.14}, "birefringence_at_long_wavelengths": 0.238, "birefringence_at_589_nm": 1.363, "abbe_number": null, "onset_of_direct_absorption_at_1_per_μm_eV": 1.08, "onset_above_band_gap_eV": 0.02, "onset_of_direct_absorption_at_10_per_μm_eV": 1.26, "direct_absorption_at_589_nm_per_μm": 45, "efficiency_of_an_ideal_solar_cell_0.5_μm_thick_by_direct_absorption_percent": 31.4}, "ground_state": {"method": "r²SCAN+rVV10", "program": "dft", "energy_above_hull_meV_per_atom": 6, "magnetic_order": "none"}, "notes_on_the_results": {"notes": ["Every transition is moved up by 0.27 eV, which makes the least direct gap 1.08 eV, as in HSE06. The band gap in HSE06 is 1.06 eV, and without phonons nothing is absorbed between the two.", "The transition across r²SCAN+rVV10's least direct gap, at a point near k = (0, 1, 0.44), is allowed: its Kane energy 2|p|²/m is 1.35 eV, as a mean over polarisations (0.00 along a, 0.00 along b and 4.0 along c).", "Some polarisation reaches 1 per μm at 1.08 eV, and at 1.25 eV all of them do, a spread of 0.16 eV. By axis, it is first reached at 1.25 eV along a, 1.10 eV along b and 1.08 eV along c.", "Up to 8 eV, the mean ε₂, smoothed by 0.1 eV, has a peak of 18 at 1.6 eV.", "Light of 589 nm lies above the direct gap, so the index there is the real part of a complex one, which we haven't tested and which can change fast with the wavelength. The mean index doesn't rise from 656 nm to 486, where it is 3.40 and 2.27, so it has no Abbe number.", "Sunlight (AM1.5G) offers 45.2 mA/cm² above the band gap of 1.06 eV, of which a film 500 nm thick on a mirror, with no reflection at its front, absorbs 44.4. With only the radiative loss of a perfect absorber with that gap, a film's efficiency would be 31.4%."]}, "run_times": {"this_property": ["HSE06 single point with band energies (10 atoms, 48 k-points, bands at 8 k-points): 38 s on 16 vCPUs (Intel Xeon).", "r²SCAN+rVV10 single point with independent-particle optics (10 atoms, 120 k-points, 60-point k-mesh for the optics, 131 bands, k·p interpolation between the k-points): 2.0 min on 4 vCPUs (Intel Xeon).", "r²SCAN+rVV10 single point with independent-particle optics (10 atoms, 120 k-points, 1 k-point for the optics, 27 empty bands): 53 s on 4 vCPUs (Intel Xeon).", "Together these used 22 vCPU-minutes."]}}